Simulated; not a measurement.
{"formula": "SrPdTl2", "space_group": "Cmcm", "property": "Bader charges", "method": {"name": "r²SCAN, with Bader's analysis of the density", "program": "our DFT code", "known_error": "In our tests on over 100 crystals, our DFT code's and VASP's mean charges of an element differed by 0.01 e in the median, and by about 0.3 e at most, in perchlorates, where our DFT code's match a calculation with all the electrons."}, "notes": ["A Bader charge is not an oxidation state: in a salt it's usually smaller, and in an alloy it also counts how the atoms share the space.", "Our own script averages the atoms' charges, and gives any maximum of the density on a bond between two like atoms of a non-metal or metalloid to those atoms.", "Electrons between the atoms, as in an electride, count as an atom's unless the density has a maximum there.", "The values leave out spin–orbit coupling."], "structure": {"cell": {"a": 4.482, "b": 11.188, "c": 8.244}, "sites": [["Sr", "4c", 0, 0.0643, 0.25], ["Pd", "4c", 0, 0.7814, 0.25], ["Tl", "8f", 0, 0.3528, 0.0513]], "relaxed_in": "r²SCAN", "starting_structure": "a measured one from the Crystallography Open Database"}, "values": {"mean_charges_e": {"Sr": 1.38, "Pd": -0.75, "Tl": -0.31}, "mean_basin_volumes_Å3": {"Sr": 20.3, "Pd": 23.6, "Tl": 29.8}}, "ground_state": {"method": "r²SCAN", "program": "our DFT code", "energy_above_hull_meV_per_atom": 0, "magnetic_order": "none"}, "run_times": {"this_property": ["Our DFT code, r²SCAN single point with Bader charges (8 atoms, 480 k-points): 32 s on 4 vCPUs (AMD EPYC)."]}}